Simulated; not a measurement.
{"formula": "Y6RuRh5", "space_group": "Cmmm", "property": "orbital make-up of the electronic states", "method": {"name": "r²SCAN, with Löwdin's projections of the states", "program": "our DFT code", "known_error": "In our tests on 61 crystals, our DFT code and VASP agreed within 0.05 eV on a centre and 1 point on a share nine times in ten, but another choice of orbitals often changes a share by 10 to 60% of itself, and typically moves a centre by 0.1 eV, or by 0.3 for an early metal's d and 0.7 for a metal's p."}, "notes": ["Our DFT code projects the states on free atoms' orbitals, made orthogonal by Löwdin's method, and our own script averages over energy, so counts and shares are approximate.", "A shell's centre is the mean energy of the middle 80% of its filled states, over all its element's atoms, and its marks are the means around their 10% and 90% points. Its count includes its share of the bonds, so a formally empty shell has one too.", "Energies are from the Fermi level, and states are counted down to −12 eV, or −17 for Y 4d. A shell may have gaps between its marks, so its centre is a mean and needn't be a level. Weight in a distant band can pull a mark far out, and the centre too.", "Densities of states are of both spins, and are converged to about 5%, except beside narrow peaks and in dips. Those at the Fermi level are averaged over about 0.1 eV, so beside a steep edge they take in its tail.", "The rest of the states lies in shells that aren't named, such as most elements' outer s, or in no orbital, as between the atoms. Most metals' empty p shells aren't projected on, so their neighbours' counts and shares take in part of that weight.", "The d shell of Y is wide enough to take in part of the neighbours' states, so its weight in the filled states and at the Fermi level can be too high."], "structure": {"cell": {"a": 4.823, "b": 14.459, "c": 6.83}, "sites": [["Y", "4k", 0, 0, 0.2485], ["Y", "8n", 0, 0.3341, 0.2492], ["Ru", "2b", 0.5, 0, 0], ["Rh", "2c", 0.5, 0, 0.5], ["Rh", "4i", 0, 0.1666, 0], ["Rh", "4j", 0, 0.1674, 0.5]], "relaxed_in": "r²SCAN", "starting_structure": "a calculated one from the Alexandria database"}, "values": {"filled_shells": {"Y 4d": {"electrons_per_atom": 2.0, "centre_eV": -2.37, "lower_mark_eV": -3.6, "upper_mark_eV": -0.7}, "Ru 4d": {"electrons_per_atom": 7.5, "centre_eV": -1.67, "lower_mark_eV": -3.0, "upper_mark_eV": -0.9}, "Rh 4d": {"electrons_per_atom": 8.4, "centre_eV": -2.39, "lower_mark_eV": -3.4, "upper_mark_eV": -1.3}}, "states_at_the_fermi_level_per_eV_per_atom": 0.39, "mean_states_per_eV_per_atom_in_ranges_from_the_fermi_level": {"−1.5 to 0 eV": 0.78, "−0.3 to 0 eV": 0.37, "0 to 0.3 eV": 0.35, "0 to 1.5 eV": 0.55}, "shares_at_the_fermi_level_percent": {"Rh 4d": 36, "Y 4d": 34, "Ru 4d": 8, "the rest": 22}, "states_at_the_fermi_level_per_eV_per_atom_of_its_element": {"Y 4d": 0.27, "Ru 4d": 0.36, "Rh 4d": 0.34}}, "ground_state": {"method": "r²SCAN", "program": "our DFT code", "energy_above_hull_meV_per_atom": 0, "magnetic_order": "none"}, "notes_on_the_results": {"notes": ["Within 1.5 eV of the Fermi level the density of states, per eV and atom and averaged over about 0.1 eV, is highest (1.76) at −1.30 eV. Within 1.5 eV of the Fermi level it is lowest (0.32) at +0.15 eV."]}, "run_times": {"this_property": ["Our DFT code, r²SCAN single point with density of states (12 atoms, 320 k-points, 1,960-point k-mesh for the density of states): 61 s on 16 vCPUs (AMD EPYC)."]}}